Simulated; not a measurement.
{"formula": "Rb3LaAc2O6", "space_group": "C2/m", "property": "band gap under pressure", "method": {"name": "r²SCAN, from cells of slightly less and more volume with the shape and atoms relaxed, at 0 K", "program": "dft", "known_error": "In our tests of r²SCAN on nine mostly stiff crystals without moments, the gap's dE/d ln V was on average 1.0 eV from the measured one and its dE/dP 7 meV per GPa, though a soft crystal's error per GPa can be many times that."}, "notes": ["The slopes leave out spin–orbit coupling, which can change them.", "The remaining notes are on the crystal's structure and ground state.", "The gap in r²SCAN is typically 20 to 30% too narrow, by our tests.", "With spin–orbit coupling a gap in r²SCAN is usually too narrow, so it needn't be nearer the real one than the gap without."], "caution": "Some of these results are doubtful; see the notes after them.", "values": {"gap_slope_with_pressure_meV_per_GPa": null, "gap_slope_with_log_volume_eV": null, "least_direct_gap_slope_with_log_volume_eV": null, "hydrostatic_bulk_modulus_GPa": 62.7}, "structure": {"cell": {"a": 6.633, "b": 11.489, "c": 6.928, "beta": 108.59}, "sites": [["Rb", "2a", 0, 0, 0], ["Rb", "4g", 0, 0.3358, 0], ["La", "2d", 0, 0.5, 0.5], ["Ac", "4h", 0, 0.1668, 0.5], ["O", "4i", 0.2361, 0, 0.6853], ["O", "8j", 0.2245, 0.3372, 0.6854]], "relaxed_in": "r²SCAN", "starting_structure": "a calculated one from the Alexandria database"}, "ground_state": {"method": "r²SCAN", "program": "dft", "energy_above_hull_meV_per_atom": 2, "band_gap_eV": 3.68, "band_gap_with_spin_orbit_eV": 3.49, "magnetic_order": "none"}, "notes_on_the_results": {"notes": ["With 2% less and more volume (steps of 0.02 in ln V), and the shape and atoms relaxed, the pressure changes by +1.31 and −1.20 GPa, which is a bulk modulus of 62.7 GPa. Each 1% of volume changes a by 0.23%, b by 0.24% and c by 0.50%, and the angles too.", "The r²SCAN gap changes by +4 meV when squeezed and by −99 meV when stretched. Those make no single slope. The squeezed side alone gives a dE/d ln V of −0.20 eV and the stretched side −4.96, and neither counts as a result.", "The least direct gap changes by −40 meV when squeezed and by −68 meV when stretched. Those make no single slope. The squeezed side alone gives a dE/d ln V of 1.98 eV and the stretched side −3.38, and neither counts as a result."]}, "run_times": {"this_property": ["r²SCAN relaxation in a fixed cell, 7 runs (12 atoms, 180 k-points): from 17 s (1 step) to 2.0 min (4 steps) on 16 vCPUs, summing to 5.7 min.", "r²SCAN single point with band energies, 3 runs (12 atoms, 36 k-points): from 27 s (bands at 44 k-points) to 30 s (bands at 60 k-points) on 4 vCPUs (Intel Xeon), summing to 87 s.", "Together these used 96 vCPU-minutes."]}}